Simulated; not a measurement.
{"formula": "C18H24Cl2N4O2", "space_group": "P-1", "property": "band gap", "method": {"name": "HSE06, without phonons or spin–orbit coupling, but for the values that name the coupling", "program": "dft", "known_error": "In our tests on crystals of molecules or rare-gas atoms, HSE06's gap was 2 to 4.6 eV narrower than our G₀W₀'s and 3.8 narrower than one measured band gap, though 0.3 above one edge of absorption."}, "notes": ["Coordinates of k are in the reciprocal axes of the conventional cell."], "structure": {"cell": {"a": 6.79, "b": 8.574, "c": 8.668, "alpha": 70.84, "beta": 80.13, "gamma": 70.46}, "sites": [["C", "2i", 0.0203, 0.4542, 0.0898], ["C", "2i", 0.1403, 0.263, 0.1167], ["C", "2i", 0.152, 0.1097, 0.7215], ["C", "2i", 0.1755, 0.1064, 0.5599], ["C", "2i", 0.1751, 0.1669, 0.2909], ["C", "2i", 0.2383, 0.9544, 0.837], ["C", "2i", 0.2814, 0.9543, 0.5163], ["C", "2i", 0.3426, 0.8015, 0.7934], ["C", "2i", 0.3666, 0.7985, 0.6323], ["H", "2i", 0.0099, 0.3567, 0.4125], ["H", "2i", 0.0548, 0.2009, 0.0711], ["H", "2i", 0.0701, 0.2278, 0.7539], ["H", "2i", 0.1106, 0.516, 0.1313], ["H", "2i", 0.1296, 0.532, 0.8373], ["H", "2i", 0.2264, 0.9481, 0.9651], ["H", "2i", 0.271, 0.5443, 0.4423], ["H", "2i", 0.2929, 0.2477, 0.0466], ["H", "2i", 0.3198, 0.4339, 0.6213], ["H", "2i", 0.3364, 0.9102, 0.2817], ["H", "2i", 0.4056, 0.6831, 0.8888], ["H", "2i", 0.4483, 0.6807, 0.5993], ["O", "2i", 0.2076, 0.4854, 0.5458], ["N", "2i", 0.1123, 0.2342, 0.4162], ["N", "2i", 0.2781, 0.9984, 0.3482], ["Cl", "2i", 0.4253, 0.6732, 0.2214]], "relaxed_in": "r²SCAN+rVV10", "starting_structure": "a measured one from the Crystallography Open Database"}, "values": {"band_gap_eV": 4.61, "gap_type": "direct", "valence_top_at": "zone-boundary point k = (0.5, 0, 0.5)", "conduction_bottom_at": "zone-boundary point k = (0.5, 0, 0.5)", "least_direct_gap_eV": 4.61, "band_gap_with_spin_orbit_eV": 4.61}, "ground_state": {"method": "r²SCAN+rVV10", "program": "dft", "energy_above_hull_meV_per_atom": 121, "band_gap_eV": 3.86, "magnetic_order": "none"}, "notes_on_the_results": {"notes": ["Spin–orbit coupling doesn't change the gap in r²SCAN on this structure, and so is taken not to change HSE06's."]}, "run_times": {"this_property": ["HSE06 single point with band energies (50 atoms, 12 k-points, bands at 7 k-points): 18 s on 16 vCPUs (AMD EPYC).", "r²SCAN single point, 2 runs (50 atoms): 8 s (24 k-points) and 15 s (100 k-points) on 16 vCPUs (AMD EPYC).", "r²SCAN single point with band energies, 2 runs (50 atoms, 24 k-points): 10 s (bands at 38 k-points) and 19 s (bands at 106 k-points) on 16 vCPUs (AMD EPYC).", "r²SCAN+SOC single point with band energies (50 atoms, 24 k-points, with a search for the band edges over many further k-points): 14 s on 16 vCPUs (AMD EPYC).", "Together these used 22 vCPU-minutes.", "Of these, the runs added for a study of the band edges with spin–orbit coupling (methods run: r²SCAN, r²SCAN+SOC) used 18 vCPU-minutes.", "A calculation may also rest on runs that weren't added for it."]}}